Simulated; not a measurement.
{"formula": "MnCO3", "space_group": "R-3c", "property": "an error bar on a formation energy", "method": {"name": "BEEF-vdW's ensemble, starting from the crystal as relaxed in r²SCAN+U (U = 1.7 eV on Mn)", "program": "VASP 6.6.1", "settings": {"compare": "elements"}, "run_in": "BEEF-vdW", "as_run": ["Energies in BEEF-vdW, by VASP. Each spread is one standard deviation over its ensemble of functionals, with the structures and densities held.", "The crystal was relaxed again in BEEF-vdW, from its ground state's magnetic order, and its volume grew by 4.2%."], "by_quantity": ["formation energy: BEEF-vdW, with its ensemble's spread"], "in_general": "The crystal, its elements and competing phases are relaxed in BEEF-vdW, a trained functional with an ensemble of variants (Wellendorff et al., 2012). Of our 124 nonmagnetic compounds, 65% had a measured enthalpy within one spread. BEEF-vdW's formation enthalpies were 0.18 eV per atom too shallow for insulators, 0.12 for carbides, nitrides and borides, and about right for intermetallics. The spread misses errors that all variants share, as in NiO. VASP gives the energies, their parts, forces and stresses, and ASE makes the ensemble's members from the parts. Our own scripts step the structures to their minima, take differences between phases, and work out the members' spread and shares."}, "notes": ["Energies in BEEF-vdW, by VASP. Each spread is one standard deviation over its ensemble of functionals, with the structures and densities held.", "It wasn't set against any competing phase.", "BEEF-vdW is run without the Hubbard U that the ground state had on Mn, so a partly filled shell's gap may shrink or close.", "All the ensemble's functionals are GGAs, so its spread leaves out what a U or exact exchange would do to d or f electrons with moments. Our 124 test compounds had no moments."], "values": {"formation_energy_in_BEEF-vdW_in_eV_per_atom": -1.517, "spread_of_the_formation_energy_over_BEEF-vdW's_ensemble_in_eV_per_atom": 0.193}, "structure": {"cell": {"a": 4.788, "c": 15.629}, "sites": [["Mn", "6b", 0, 0, 0], ["C", "6a", 0, 0, 0.25], ["O", "18e", 0.2686, 0, 0.25]], "relaxed_in": "r²SCAN+U (U = 1.7 eV on Mn)", "starting_structure": "a measured one from the Crystallography Open Database"}, "notes_on_the_results": {"notes": ["The crystal was relaxed again in BEEF-vdW, from its ground state's magnetic order, and its volume grew by 4.2%.", "Formation energy: −1.517 eV per atom, with a spread of 0.193, from α-Mn (space group I-43m, taken as ferrimagnetic, unlike the real metal), graphite (space group P6_3/mmc) and O₂ molecules."], "on_the_method": {"uncertainty_of_the_calculation": {"formation energy": "0.19 eV per atom"}}}, "run_times": {"this_calculation": ["VASP, BEEF-vdW single point, 2 runs (10 atoms, spin-polarised): 41 s (4×4×4 k-mesh, light settings) and 70 s (196 k-points) on 16 vCPUs.", "The learned potential PET-OMat, finite-difference Hessian to precondition DFT's relaxation (10 atoms): 8 s on 4 vCPUs (Intel Xeon).", "VASP, BEEF-vdW relaxation (10 atoms, 4×4×4 k-mesh, spin-polarised, 4 steps): 2.1 min on 16 vCPUs (Intel Xeon).", "VASP, BEEF-vdW single point with its error ensemble, 3 runs: from 32 s (4 atoms, 3,872 k-points) to 4.4 min (2 atoms, 1 k-point, spin-polarised) on 16 vCPUs (AMD EPYC), summing to 6.8 min.", "VASP, BEEF-vdW single point with its error ensemble (29 atoms, 6×6×6 k-mesh, spin-polarised): 30 min on 32 vCPUs (AMD EPYC).", "Together these used 19 vCPU-hours."]}}